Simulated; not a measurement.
{"reaction": "BiCl2(OH) → BiCl2 + OH", "what": "Loss of OH from dichloro(hydroxo)bismuth as a radical, in the gas", "ligands": {"OH": "hydroxo"}, "about": "Each species is calculated as one uncharged molecule in vacuum, in its lowest form found, whatever its form in a real solid, liquid or vapour. Molecules are chosen to fill series, and some have never been made.", "series": ["Loss of OH from MCl2(OH) as a radical, in the gas", "Loss of X from BiCl2X as a radical, in the gas", "Loss of OH from Bi(OH)Z2 as a radical, in the gas"], "method": {"program": "The DFT code, in Gaussian basis sets, with all electrons and scalar relativity (X2C).", "structures": "Shapes, conformers and spins were searched with the learned potential OrbMol-v2. The lowest few of each spin were then relaxed in PBE0-D3(BJ), which also gave the harmonic vibrations. That used x2c-TZVPPall on C and H, and the energies' basis on other atoms.", "energies": "Single points on those structures, each with a search for lower electronic states, in x2c-TZVPPall (quadruple zeta from K on) with added diffuse functions, and with no counterpoise correction. Open shells are unrestricted, and so is a singlet where that lowers it. Each species has the spin that is lowest in ωB97M-V, which is the main method. ωB97M(2) is a double hybrid.", "CCSD(T)": "On restricted Hartree–Fock orbitals, in x2c-TZVPPall, plus MP2's change on going to x2c-QZVPPall with added diffuse functions. Hf to Hg instead have cc-pwCVTZ-PP and cc-pwCVQZ-PP, with core potentials. The valence is correlated, with any shells just under it, and the rest is frozen. It isn't extrapolated to a complete basis.", "thermal_terms": "An ideal gas at 1 bar, of rigid rotors with PBE0-D3(BJ)'s unscaled harmonic vibrations. The entropy of modes under about 100 cm⁻¹ is damped by Grimme's formula. Only one conformer counts, so entropies and free energies of floppy molecules are rough. All the methods share these terms, and the spin–orbit shift.", "charges_and_bond_orders": "Intrinsic charges and spin populations come from the DFT code's own form of intrinsic atomic orbitals, and bond orders are Wiberg–Mayer indices in similar orbitals.", "spin_orbit_coupling": "Its shift is that of self-consistent two-component PBE0, in a triple-zeta basis with spin–orbit core potentials on heavy atoms. A light degenerate radical has its first-order lowering instead, and a free F, Cl or Br atom has its hydride's shift plus that lowering (an atom's from the DFT code's built-in PBE atom)."}, "check_against_measurements": "This reaction counts as unchecked, as the check had too few cases like it. On 36 measured main-group bond enthalpies (nearly all to H, halogens or alkyls, and none of them to Ga or In), ωB97M-V is off by a mean of 10 kJ/mol (3.1%), and passes the marks that were set beforehand.", "check_of_the_search": "Of 139 random reactions that were searched again, with 2.5 times the effort and other random starts, 0 of 263 species and 2 of 32 saddles came out over 4 kJ/mol lower. The largest fall in a barrier was 41 kJ/mol (13%). The reaction enthalpies moved by a mean of 0.1 kJ/mol (0.04%). That leaves out 1 whose repeat hadn't ended.", "products_less_reactants": {"enthalpy_at_298_K_kJ_per_mol": {"ωB97M-V": 300.1, "PBE0-D3(BJ)": 295.5, "r²SCAN-D4": 300.9, "ωB97M(2)": 309.7, "CCSD(T)": 303.4}, "agreement": "The 5 values agree on its sign. They span 14 kJ/mol, or 5% of ωB97M-V's.", "its_parts_kJ_per_mol": {"ωB97M-V electronic energy": 331.7, "spin–orbit shift": -23.2, "PBE0-D3(BJ) zero-point energy": -12.0, "heating to 298 K": 3.6}, "PBE0-D3(BJ)_entropy_at_298_K_J_per_mol_K": 145, "ωB97M-V_Gibbs_energy_at_1_bar_kJ_per_mol": {"298 K": 257, "500 K": 227, "700 K": 198}, "D3(BJ)_dispersion's_part_of_PBE0's_value_kJ_per_mol": 4.7}, "the_broken_bond_in_PBE0-D3(BJ)": {"ligand": "OH", "distances_Å": {"Bi–O": 2.033}, "bond_order": 0.81, "relaxed_force_constant_N_per_m": 302, "ligand's_intrinsic_charge_e": -0.46, "ligand's_Bader_charge_e": -0.57, "electronic_energy_to_part_the_unrelaxed_fragments_kJ_per_mol": 327, "their_relaxation_afterwards_kJ_per_mol": {"the rest": 0, "the ligand": 0}}, "ceilings_on_the_rate": {"method": "A rough ceiling, as no path was searched: the equilibrium constant, times the rate at which the two products would rejoin if every collision of hard spheres 5 Å across did so, and at most kT/h. A barrier to rejoining, a change of spin or the need to line up makes the real rate lower, perhaps by powers of ten. It's the forward rate alone, in the high-pressure limit, so a small molecule at a reactor's pressure can be far slower, and a surface far faster. The rates aren't checked against measurements, and an error of 10 kJ/mol changes one 8-fold at 300 °C. The methods share their entropies, whose error can be tenfold too, and isn't in the spread.", "200 °C": {"log10_of_the_rate_per_s": {"ωB97M-V": -15.5, "PBE0-D3(BJ)": -15.0, "r²SCAN-D4": -15.6, "ωB97M(2)": -16.6, "CCSD(T)": -15.9}, "spread_across_methods_in_powers_of_ten": 1.6, "in_ωB97M-V": {"set_by": "the products' parting", "ΔH_kJ_per_mol": 299, "log10_of_the_prefactor_of_exp(−ΔH/RT)_per_s": 17.5}}, "300 °C": {"log10_of_the_rate_per_s": {"ωB97M-V": -9.8, "PBE0-D3(BJ)": -9.4, "r²SCAN-D4": -9.9, "ωB97M(2)": -10.7, "CCSD(T)": -10.1}, "spread_across_methods_in_powers_of_ten": 1.3, "in_ωB97M-V": {"set_by": "the products' parting", "ΔH_kJ_per_mol": 299, "log10_of_the_prefactor_of_exp(−ΔH/RT)_per_s": 17.4}}, "400 °C": {"log10_of_the_rate_per_s": {"ωB97M-V": -5.8, "PBE0-D3(BJ)": -5.4, "r²SCAN-D4": -5.8, "ωB97M(2)": -6.5, "CCSD(T)": -6.0}, "spread_across_methods_in_powers_of_ten": 1.1, "in_ωB97M-V": {"set_by": "the products' parting", "ΔH_kJ_per_mol": 298, "log10_of_the_prefactor_of_exp(−ΔH/RT)_per_s": 17.3}}}, "species": [{"species": "BiCl2(OH)", "name": "dichloro(hydroxo)bismuth", "formula": "HBiCl2O", "spin": "singlet", "starts_relaxed": {"by the learned potential": 24, "by DFT, until clearly higher": 3}, "in_PBE0-D3(BJ)": {"bonds_to_the_centre": [{"ligand": "Cl", "count": 2, "distances_Å": {"Bi–Cl": 2.435}, "bond_order": 0.82, "relaxed_force_constant_N_per_m": 194, "ligand's_intrinsic_charge_e": -0.41}, {"ligand": "OH", "count": 1, "distances_Å": {"Bi–O": 2.033}, "bond_order": 0.81, "relaxed_force_constant_N_per_m": 302, "ligand's_intrinsic_charge_e": -0.46}], "angles_degrees": {"Cl–Bi–Cl": [96], "Cl–Bi–O": [97, 98]}, "centre's_charge_e": {"intrinsic": 1.28, "Bader": 1.67}, "dipole_moment_D": 2.7, "highest_filled_level_eV": -8.78, "orbital_gap_eV": 6.84, "zero_point_energy_kJ_per_mol": 39.2, "entropy_at_298_K_J_per_mol_K": 357, "strongest_harmonic_infrared_bands_[cm⁻¹,km/mol]": [[216, 96], [322, 75], [586, 91], [843, 54], [3869, 84]], "atoms_Å": "Bi 0.000 0.000 0.000; Cl 0.132 1.557 1.867; Cl 2.389 -0.052 -0.469; O -0.521 1.345 -1.433; H 0.042 2.125 -1.443"}}, {"species": "BiCl2", "name": "bismuth dichloride", "formula": "BiCl2", "spin": "doublet", "⟨S²⟩_in_ωB97M-V": 0.753, "starts_relaxed": {"by the learned potential": 8, "by DFT, until clearly higher": 3}, "in_PBE0-D3(BJ)": {"bonds_to_the_centre": [{"ligand": "Cl", "count": 2, "distances_Å": {"Bi–Cl": 2.427}, "bond_order": 0.91, "relaxed_force_constant_N_per_m": 201, "ligand's_intrinsic_charge_e": -0.38}], "angles_degrees": {"Cl–Bi–Cl": [99]}, "centre's_charge_e": {"intrinsic": 0.76, "Bader": 1.06}, "centre's_intrinsic_spin_population": 0.92, "dipole_moment_D": 3.56, "highest_filled_level_eV": -6.25, "orbital_gap_eV": 2.89, "zero_point_energy_kJ_per_mol": 4.7, "entropy_at_298_K_J_per_mol_K": 319, "strongest_harmonic_infrared_bands_[cm⁻¹,km/mol]": [[106, 2], [327, 71], [347, 27]], "atoms_Å": "Bi 0.000 0.000 0.000; Cl 1.203 -1.969 0.754; Cl -2.207 -0.580 0.827"}}, {"species": "OH", "name": "hydroxyl radical", "formula": "HO", "smiles": "[OH]", "spin": "doublet", "⟨S²⟩_in_ωB97M-V": 0.753}], "run_times": ["search over shapes, conformers and spins, with the learned potential OrbMol-v2, 3 runs (2 to 5 atoms): 9 to 19 s each on 4 vCPUs (AMD EPYC, Intel Xeon).", "PBE0-D3(BJ) relaxations and vibrations, in the DFT code, 3 runs (2 to 5 atoms): 5 to 309 s each on 4 vCPUs (AMD EPYC).", "single points in four functionals, with PBE0's charges and bond orders, in the DFT code, 3 runs (2 to 5 atoms): 8 to 72 s each on 4 vCPUs (AMD EPYC).", "PBE0 single points without and with spin–orbit coupling, in the DFT code, 3 runs (2 to 5 atoms): 4 to 20 s each on 4 vCPUs (AMD EPYC).", "CCSD(T) in a triple-zeta basis, and MP2 in a quadruple-zeta one, in the DFT code, 2 runs (3 to 5 atoms): 24 to 29 s each on 8 vCPUs (AMD EPYC).", "CCSD(T) in a triple-zeta basis, and MP2 in a quadruple-zeta one, in the DFT code (2 atoms): 3 s on 4 vCPUs (AMD EPYC).", "PBE0-D3(BJ) single points of the two unrelaxed fragments, in the DFT code (3 atoms): 11 s on 4 vCPUs (AMD EPYC)."]}